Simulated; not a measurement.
{"property": "XPS core-level shifts at a defect", "host": "wurtzite AlN", "formula": "AlN", "space_group": "P6_3mc", "defect": "Y on a site of Al next to Zn on a site of Al", "symbol": "Y_Al–Zn_Al(-1)", "charge": -1, "series": ["Core-level shifts of Y in wurtzite AlN", "Core-level shifts of Zn in wurtzite AlN", "Core-level shifts of the host's atoms around a guest on a site of Al next to Zn on a site of Al in wurtzite AlN"], "method": "Every value is calculated by DFT, and not measured, in the plane-wave PAW program VASP 6.6.1. The cell has 160 sites, on a lattice from r²SCAN in our DFT code, with one mean-value k-point, a cutoff of 410 eV, a finer grid for the density than usual and the PAW files Al_GW, N, Y_sv and Zn. The start is the lowest state of this charge in an earlier search of many sites, shapes and spins, in r²SCAN and HSE06. Its relaxation is in the meta-GGA r²SCAN, as a closed shell. That state's bonds, charges and core levels are used to choose at most three atoms, within 5.5 Å of the defect. On that structure, r²SCAN, the screened hybrid HSE06 and the GGA PBEsol give each one's binding energy as the difference of two total energies (ΔSCF), without and with a whole core hole. Its electron leaves the cell, the valence electrons relax, and the atoms and the other core electrons are held. The hole has no spin, and there is no spin–orbit coupling. Such an energy holds a constant of the PAW file, so only its shift is given, from a reference in the same supercell. Our own code aligns each cell with the perfect one by its far atoms' core levels, and takes out the potential of a charged defect's images, as Kumagai and Oba's point charges (Phys. Rev. B 89, 195205) in the crystal's calculated static permittivity. Bader charges are from critic2, with the smooth valence density summed in the whole density's basins, so they can differ from all-electron ones. The warm-ups start from neutral atoms' density, which in a charged cell draws a harmless warning from VASP's mixer (BRMIX).", "definitions": "A positive shift is to a higher binding energy. It's that between two peaks of one sample, with one Fermi level, in the limit of few defects. A defect that moves the Fermi level also moves all the peaks together, which isn't counted. A charged defect's own potential is counted, with no screening by free carriers or by a nearby defect of the other sign. The initial-state part is from the Kohn–Sham core level in the ground state, and the screening part is the rest, which is negative where the electrons screen the hole better than at the reference. The final state is the one that an SCF with a closed shell reached, and there are no satellites, widths or intensities. Few atoms lie beside a dilute defect, so a shift doesn't show that its peak could be seen. A small v is a vacancy.", "lab_check": "This method missed its lab check, whose mark was a mean miss of 25%. On 36 shifts of a host's atom with one or two known bonds changed, r²SCAN's mean miss was 0.63 eV, or 56% of the measured shifts' mean size (59% in HSE06 and 52% in PBEsol). Of the 34 that were measured at 0.3 eV or more, it gave 33 the right sign and 1 almost no shift, but it gave the smaller shift of Si–H in silicon the wrong sign. All are lines of O, C, Si, Ge or As, so no metal's line was checked, and none was measured at a lone defect in a bulk crystal. They are of the same bond at a surface, at an interface or in a film, where its strain, screening and charge differ. Our shift was too large in 13 of the 14 where our defect was charged (mostly O–H), and too small in 15 of the 22 where it was neutral. On 6 shifts between two forms of a guest, mostly in heavily doped or implanted samples, r²SCAN's mean miss was 2.55 eV (89%), with every sign right. Most of that miss is from two shifts in SiO₂ between forms of opposite charge, which it made about 2.5 times too large.", "known_error": "In our tests in r²SCAN, a cell about twice as large moved 35 shifts at 16 charged defects by a mean 0.02 eV (1.5% of their mean size) and at most 0.08, and 12 shifts at 6 neutral ones by a mean 0.04 eV (6%) and at most 0.15, at a deep defect in silicon. A cutoff of 600 eV with harder PAW files for the light elements moved 20 shifts by a mean 0.01 eV (0.7%). Like atoms' core levels in the perfect cells differ by up to 0.04 eV, and mostly by under 0.01, so a shift of under 0.1 eV means little. Searching 61 defects again, with three times the random moves, found a lower state at 7 of their 183 stable charges (4%).", "lines": [{"line": "Y 3d", "atom": "Y1", "which": "the defect's own Y", "neighbours_in_r²SCAN": "5 N at 2.15 to 2.99 Å", "Bader_charge_in_r²SCAN_e": 1.95, "against": "the line of Y_Al(0) in the same crystal", "shift_eV": {"r²SCAN": -0.61, "HSE06": -0.61, "PBEsol": -0.6}, "agreement_between_methods": "The three methods agree on the sign. They span 0.01 eV, or 2% of their mean size.", "parts_in_r²SCAN_eV": {"initial_state": -0.59, "screening": -0.02}, "alignment_and_images_included_in_r²SCAN_eV": -0.45, "reference_sites_in_r²SCAN": [{"neighbours": "5 N at 2.16 to 2.92 Å", "Bader_charge_e": 1.96}]}, {"line": "Zn 2p", "atom": "Zn2", "which": "the defect's own Zn", "neighbours_in_r²SCAN": "4 N at 2.01 to 2.02 Å", "Bader_charge_in_r²SCAN_e": 1.06, "against": "the line of Zn_Al(-1) in the same crystal", "shift_eV": {"r²SCAN": 0.08, "HSE06": 0.08, "PBEsol": 0.09}, "agreement_between_methods": "The three methods agree that it's within 0.1 eV of zero. They span 0.01 eV.", "parts_in_r²SCAN_eV": {"initial_state": 0.18, "screening": -0.1}, "alignment_and_images_included_in_r²SCAN_eV": 0.03, "reference_sites_in_r²SCAN": [{"neighbours": "4 N at 2.02 to 2.03 Å", "Bader_charge_e": 1.08}]}, {"line": "N 1s", "atom": "N3", "which": "the N whose bonds the defect changes most, or one of several such, which is on or near a site of its own, 2.0 Å from the nearest part of the defect", "neighbours_in_r²SCAN": "2 Al at 1.82 Å, 1 Zn at 2.01 Å and 1 Y at 2.15 Å", "Bader_charge_in_r²SCAN_e": -2.13, "against": "the line of N in the perfect crystal", "shift_eV": {"r²SCAN": -1.43, "HSE06": -1.43, "PBEsol": -1.33}, "agreement_between_methods": "The three methods agree on the sign. They span 0.10 eV, or 7% of their mean size.", "parts_in_r²SCAN_eV": {"initial_state": -1.15, "screening": -0.28}, "alignment_and_images_included_in_r²SCAN_eV": -0.42, "reference_sites_in_r²SCAN": [{"neighbours": "4 Al at 1.89 to 1.90 Å", "Bader_charge_e": -2.41}]}], "structure_in_r²SCAN": {"shape": "One Y lies on a 4-fold site of Al, with 5 N at 2.15 to 2.99 Å. One Zn lies on a 4-fold site of Al, with 4 N at 2.01 to 2.02 Å. Those two atoms are 3.13 Å apart.", "largest_force_eV_per_Å": 0.03, "triplet_above_the_closed_shell_at_this_structure_and_k_point_eV": 5.18, "nearest_and_most_shifted_atoms": {"columns": "atom, x, y and z (Å from the defect's middle), Bader charge (e), and initial-state shift (eV; Al 2p, N 1s, Y 3d and Zn 2p) from its own site in the perfect crystal, or for one of the defect's own atoms from its reference", "rows": ["Y1 0.771 0.449 -1.284 +1.95 -0.59", "Zn2 -0.770 -0.449 1.284 +1.06 +0.18", "N3 0.926 0.534 0.861 -2.13 -1.15", "N4 -0.750 -0.437 3.301 -2.26 -0.86", "N5 -2.393 0.525 0.581 -2.26 -0.81", "N6 -0.744 -2.345 0.579 -2.26 -0.81", "N7 -1.006 -0.586 -1.966 -2.29 -1.03", "N8 2.578 -0.562 -1.943 -2.29 -0.87", "N9 0.810 2.525 -1.943 -2.30 -0.87", "N10 0.804 0.465 -4.274 -2.41 +0.07", "Al11 -2.291 0.470 3.732 +2.41 -0.59", "Al12 -0.740 -2.226 3.734 +2.41 -0.56", "Al13 0.816 0.469 3.693 +2.42 -0.49", "Al14 -3.845 -0.419 1.220 +2.41 -0.57", "Al15 -2.289 -3.127 1.214 +2.41 -0.57", "Al16 0.804 -3.120 1.214 +2.41 -0.56", "Al17 -2.382 0.447 -1.275 +2.41 -0.74"]}, "references": {"Y_Al(0)": "One Y lies on a 4-fold site of Al, with 5 N at 2.16 to 2.92 Å.", "Zn_Al(-1)": "One Zn lies on a 4-fold site of Al, with 4 N at 2.02 to 2.03 Å."}, "primitive_cell_Å": ["3.1071 0.0000 0.0000", "-1.5536 2.6908 0.0000", "0.0000 0.0000 4.9789"], "supercell_matrix": [[-4, 0, 0], [1, -2, 2], [2, 5, 0]], "nearest_image_Å": 12.4}, "run_times": ["r²SCAN relaxation in VASP, with core levels and a triplet's single point, 3 runs (160 atoms): 300 to 731 s each on 16 vCPUs (AMD EPYC, Intel Xeon).", "r²SCAN relaxation of the perfect cell in VASP, with core levels (160 atoms): 212 s on 16 vCPUs (AMD EPYC).", "r²SCAN single point in VASP, and its Bader charges in critic2, 4 runs (160 atoms): 258 to 846 s each on 16 vCPUs (AMD EPYC).", "r²SCAN single points without a core hole and with each, in VASP, from a semilocal warm-up, 4 runs (160 atoms): 349 to 767 s each on 16 vCPUs (AMD EPYC, Intel Xeon).", "HSE06 single point without a core hole, in VASP, from a semilocal warm-up, 4 runs (160 atoms): 517 to 876 s each on 16 vCPUs (AMD EPYC).", "HSE06 single point with a core hole, in VASP, from a semilocal warm-up, 6 runs (160 atoms): 332 to 724 s each on 16 vCPUs (AMD EPYC, Intel Xeon).", "PBEsol single points without a core hole and with each, in VASP, from a semilocal warm-up, 4 runs (160 atoms): 110 to 364 s each on 16 vCPUs (AMD EPYC, Intel Xeon).", "PBEsol single point without a core hole, in VASP, from a semilocal warm-up (160 atoms): 184 s on 16 vCPUs (AMD EPYC)."]}